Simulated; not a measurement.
{"formula": "Mg14CdZnO16", "space_group": "P4/mmm", "property": "orbital make-up of the electronic states", "method": {"name": "r²SCAN, with Löwdin's projections of the states", "program": "our DFT code", "known_error": "In our tests on 61 crystals, our DFT code and VASP agreed within 0.05 eV on a centre and 1 point on a share nine times in ten, but another choice of orbitals often changes a share by 10 to 60% of itself, and typically moves a centre by 0.1 eV, or by 0.3 for an early metal's d and 0.7 for a metal's p."}, "notes": ["Our DFT code projects the states on free atoms' orbitals, made orthogonal by Löwdin's method, and our own script averages over energy, so counts and shares are approximate.", "A shell's centre is the mean energy of the middle 80% of its filled states, over all its element's atoms, and its marks are the means around their 10% and 90% points. Its count includes its share of the bonds, so a formally empty shell has one too.", "What a shell has below the lowest energy that is counted, as in the 2s bands of N, O and F, is left out, so its count can be short.", "In our tests against measurement (in arXiv:1505.05245 and arXiv:2007.11150), r²SCAN put the d states of Zn and Cd 1.6 to 3.2 eV too high.", "Energies are from the valence-band top, and states are counted down to −12 eV, or −17 for Cd 4d and Zn 3d. A shell may have gaps between its marks, so its centre is a mean and needn't be a level. Weight in a distant band can pull a mark far out, and the centre too.", "The shares of the highest filled and the lowest empty state are means over any states that are degenerate with them. Those within 0.3 eV can differ, since a flatter band nearby can outweigh that state.", "The remaining notes are on the crystal's structure and ground state.", "The gap in r²SCAN is typically 20 to 30% too narrow, by our tests."], "caution": "Some of these results are doubtful; see the notes after them.", "values": {"filled_shells": {"Cd 4d": {"electrons_per_atom": 9.9, "centre_eV": -6.91, "lower_mark_eV": -7.5, "upper_mark_eV": -3.6}, "Zn 3d": {"electrons_per_atom": 9.9, "centre_eV": -4.96, "lower_mark_eV": -5.7, "upper_mark_eV": -2.7}, "O 2p": {"electrons_per_atom": 5.5, "centre_eV": -2.86, "lower_mark_eV": -5.0, "upper_mark_eV": -1.4}}, "shares_within_0.3_eV_of_the_valence_band_top_percent": {"O 2p": 78, "Cd 4d": 18, "Zn 3d": 1, "the rest": 4}, "shares_within_0.3_eV_of_the_conduction_band_bottom_percent": {"O 2p": 7, "the rest": 93}, "shares_of_the_highest_filled_state_percent": {"O 2p": 78, "Cd 4d": 17, "Zn 3d": 2, "the rest": 3}, "shares_of_the_lowest_empty_state_percent": {"O 2p": 3, "the rest": 97}}, "structure": {"cell": {"a": 8.503, "c": 4.259}, "sites": [["Mg", "2e", 0, 0.5, 0.5], ["Mg", "4k", 0.2526, 0.2526, 0.5], ["Mg", "4l", 0.2554, 0, 0], ["Mg", "4n", 0.2507, 0.5, 0], ["Cd", "1b", 0, 0, 0.5], ["Zn", "1d", 0.5, 0.5, 0.5], ["O", "1a", 0, 0, 0], ["O", "1c", 0.5, 0.5, 0], ["O", "2f", 0, 0.5, 0], ["O", "4j", 0.2499, 0.2499, 0], ["O", "4m", 0.265, 0, 0.5], ["O", "4o", 0.2495, 0.5, 0.5]], "relaxed_in": "r²SCAN", "starting_structure": "a calculated one from the Materials Project"}, "ground_state": {"method": "r²SCAN", "program": "our DFT code", "energy_above_hull_meV_per_atom": 37, "magnetic_order": "none"}, "notes_on_the_results": {"notes": ["The rest of the states lies in shells that aren't named, such as most elements' outer s, or in no orbital, as between the atoms. At the conduction-band bottom it is so large that the named shells are a poor description. Most metals' empty p shells aren't projected on, so their neighbours' counts and shares take in part of that weight."]}, "run_times": {"this_property": ["Our DFT code, r²SCAN single point with density of states (32 atoms, 54 k-points, 637-point k-mesh for the density of states): 26 s on 16 vCPUs (AMD EPYC)."]}}